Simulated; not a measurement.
{"formula": "MgO", "space_group": "Fm-3m", "property": "point defect", "of": {"defect": "interstitial Au"}, "method": {"name": "r²SCAN supercell at one k-point, searched from several starting structures in PBEsol, corrected for its size, and set against HSE06's band edges, with the energies of the states that are stable or nearly so from a larger supercell of 160 atoms", "program": "VASP 6.6.1, with our DFT code for the band edges and the permittivity, and pydefect 0.10.1 for the correction", "known_error": "Twenty-nine levels of Ti to Cu, nearly all in tetrahedral semiconductors, were 0.2 eV from measured ones on average, but both in gaps of over 3.5 eV were 0.8 too high; formation energies were 0.5 eV off for Schottky and Frenkel pairs, nearly all in halides, and a like calculation of neutral oxygen vacancies was 0.8 eV off; those tests had no larger supercell and no 4d or 5d guest."}, "notes": ["Charges from +3 to −1 were calculated, in a supercell of 78 atoms whose images lie 9.9 Å apart. There, at one mean-value k-point, away from Γ, VASP relaxed eleven defect structures with PBEsol, and then, with r²SCAN, the best at each charge that the defect held. A relaxation stops, often at its first step in the second functional, once it is predicted to gain under 4 meV more in the first or 8 meV in the second, and that gain is counted. One that runs out of steps may have up to 50 meV left. The size correction (after Kumagai and Oba) uses a static permittivity of 9.8.", "Where Au has a partly filled d or f shell, its levels are less sure, since r²SCAN misplaces such a shell.", "Spin–orbit coupling is left out, though it is strong in the 5d shell of Au, so any level or spin that involves that shell is less sure.", "The remaining notes are on the crystal's structure and ground state.", "The gap in r²SCAN is typically 20 to 30% too narrow, by our tests."], "caution": "Some of these results are doubtful; see the notes after them.", "structure": {"cell": {"a": 4.204}, "sites": [["Mg", "4a", 0, 0, 0], ["O", "4b", 0.5, 0.5, 0.5]], "relaxed_in": "r²SCAN", "starting_structure": "a measured one from the Crystallography Open Database"}, "values": {"host_band_gap_eV": 6.54, "stable_charges": [3, 2, 1, 0, -1], "further_charges_may_be_stable": true, "transition_levels": [{"charges": "+3/+2", "above_valence_band_eV": 0.83, "below_conduction_band_eV": 5.71}, {"charges": "+2/+1", "above_valence_band_eV": 1.13, "below_conduction_band_eV": 5.41}, {"charges": "+1/0", "above_valence_band_eV": 5.19, "below_conduction_band_eV": 1.35}, {"charges": "0/-1", "above_valence_band_eV": 5.38, "below_conduction_band_eV": 1.16}], "formation_energy_with_fermi_level_at_valence_band_top_eV": {"+3": 5.44, "+2": 6.27, "+1": 7.4, "0": 12.58, "-1": 17.96}, "formation_energy_with_fermi_level_in_mid_gap_eV": 10.67, "growth_for_these_energies": {"favours_the_defect": "most", "chemical_potentials_from_elements_at_0_K_eV": {"Au": 0.0}, "in_equilibrium_with": ["elemental Au"]}, "unpaired_electrons": {"+3": 0, "+2": 1, "+1": 0, "0": 1, "-1": 0}, "capture_of_a_carrier": {"charge_before": 0, "captures": "hole", "zero_phonon_line_eV": 5.19, "relaxation_energy_eV": 1.59, "mean_phonon_energy_meV": 53, "huang_rhys_factor": null, "classical_barrier_to_nonradiative_capture_eV": 2.03, "emission_peak_if_radiative_eV": 3.6, "emission_width_at_300_K_eV": 0.78}}, "ground_state": {"method": "r²SCAN", "program": "our DFT code", "energy_above_hull_meV_per_atom": 0, "magnetic_order": "none"}, "notes_on_the_results": {"notes": ["Aligned by the mean electrostatic potential, HSE06's valence-band top lies 0.84 eV below r²SCAN's, and its conduction-band bottom 0.04 eV above r²SCAN's, whose gap is 5.66 eV with the supercell's settings. Unless it is said below, a deep level stays put while those edges move, so its depth changes by that edge's shift.", "With r²SCAN, VASP also relaxed the states that are stable or nearly so in a larger supercell, of 160 atoms whose images lie 12.6 Å apart, and corrected them likewise. That changed their energies by −0.40 eV at +3, −0.28 eV at +2, −0.18 eV at +1, −0.16 eV at 0 and −0.14 eV at −1. The results include those changes, while the structures, the relaxation that follows a capture and any other state's energy are the first cell's. Counting from the valence-band top, the first cell alone gave (+3/+2) at 0.70 eV; (+2/+1) at 1.04 eV; (+1/0) at 5.17 eV; (0/−1) at 5.35 eV. A still larger cell might move (+3/+2) and the formation energy by up to as much again, either way.", "At a charge of +3, it has 4 O at 1.92 to 2.11 Å and 2 Mg at 2.27 Å, and 2 Mg atoms have moved 0.8 Å away from it. At a charge of +2, with one unpaired electron and 50% of the atoms' spin on one Au and one O, it has 2 O at 1.94 Å and 2 Mg at 2.23 Å, and 2 Mg atoms have moved 0.7 Å away from it. At a charge of +1, it has 2 O at 1.96 Å and 2 Mg at 2.22 Å, and 2 Mg atoms have moved 0.7 Å away from it. At a charge of 0, with one unpaired electron and 78% of the atoms' spin on one Au and four O, it has 4 O at 2.24 Å and 4 Mg at 2.30 Å. At a charge of −1, it has 4 Mg at 2.29 Å and 4 O at 2.34 Å.", "At a charge of 0 the defect can capture a hole from the valence-band top, which frees 5.19 eV. The atoms then move, by 18.2 amu^½ Å in mass-weighted distance, and give 1.59 eV to phonons, so the emission peaks at 3.60 eV. Of that relaxation, 0.45 eV is the correction for the cell's size, mostly for the ions' polarisation beyond it. The motion and its forces are only those within the cell. By the forces that set off that motion, the phonons' mean energy is 53 meV, and so the Huang–Rhys factor is 30. That makes the band 0.68 eV wide at half its height in the cold, and 0.78 eV at 300 K. The two states' parabolas cross 2.0 eV up, which is the classical barrier to capture without light. Any error in HSE06's gap passes into these energies. Stiff modes rule the phonons' mean energy, and far softer ones the atoms' motion, so that Huang–Rhys factor can't be trusted. This isn't the light of a transition within Au's own d or f shells, which wasn't calculated. The hole is taken from its band's edge, though by this method it first traps itself in this crystal, by 0.33 eV, which would lower the zero-phonon line by as much. In our tests in GaN, this method's emission peaks were 0.15 to 0.9 eV too low.", "The size correction reaches 3.0 eV in the first supercell, so the energy at a charge of +3 and +2 is less sure. The level (+3/+2) lies inside r²SCAN's own valence band, and would leave the gap if it moved with that edge to HSE06's. The charge 0 is stable by only 0.10 eV, which is within this method's error, so it may not be stable at all. No charge more positive than +3 was calculated, though it may reach one, so a level may be missing, and the formation energy too high. Each charge's spin was chosen at a k-point that splits degenerate levels, and in PBEsol unless another came close there, so a higher one may be the true one. Only its likeliest places were calculated, so a lower one may have been missed. Only the nearest neighbours are listed, so longer bonds may be left out. HSE06 often makes so wide a gap too narrow, by a few tenths of an eV or, in the widest, by over 2 eV, so levels may lie further from one edge or both than is given, and one just inside the true gap may be missed. The edges' error also passes into the formation energies of charged states, and of those with a shallow or localised carrier.", "The functionals r²SCAN, HSE06 and DD-RSH-CAM agree that this defect can turn positive (a donor level) or negative (an acceptor level), but not on its charges: in r²SCAN and HSE06 it is stable at a charge of +3, +2, +1, 0 and −1; in DD-RSH-CAM at +3, +1, 0 and −1. A level counts here however deep it is, and needn't dope the crystal. Further charges may be stable in each. Of the levels that can be compared, (+1/0) differs most: r²SCAN, HSE06 and DD-RSH-CAM put it 79%, 80% and 76% of the way up their gaps, and differ by 4% of the gap. These results aren't independent: each hybrid starts from r²SCAN's structures and spins and tries no other charge, and r²SCAN takes HSE06's band edges.", "Across a series of dopants between the atoms in this crystal, r²SCAN, HSE06 and DD-RSH-CAM mostly agree on the trend of the levels that all three give as values. Among 10 dopants, 93 pairs of those levels have the same charges and lie at least 5% of the gap apart in some functional, and all three put 79 of these pairs in the same order. That leaves out any level that one of them doesn't settle, on which they may agree less. On whether a dopant can turn positive, negative, both or neither anywhere in the gap, they agree for 8 of the 9 whose stable charges all three give.", "The remaining notes are on the crystal's structure and ground state.", "Learned potentials relaxed some other structures of this formula and put them higher, and DFT didn't calculate them, so one may still be lower."]}, "run_times": {"this_property": ["Our DFT code, r²SCAN single point (2 atoms, 8×8×8 k-mesh): 4 s on 4 vCPUs (Intel Xeon).", "Our DFT code, HSE06 single point (2 atoms, 7×7×7 k-mesh): 2 s on 16 vCPUs (Intel Xeon).", "Our DFT code, r²SCAN single point with band energies (2 atoms, 10×10×10 k-mesh, bands at 4 k-points): 6 s on 4 vCPUs (Intel Xeon).", "Our DFT code, r²SCAN DFPT Γ-point phonons, permittivity and Born charges with their ground state (2 atoms, 8×8×8 k-mesh, further k-points of its own for the field's response): 7 s on 4 vCPUs (Intel Xeon).", "pydefect, finite-size charge corrections, 18 runs: 2 to 4 s each on 4 vCPUs, summing to 41 s.", "Its runs, timed or not, include those on the perfect crystal, and any on an element, but not those behind its hull of competing phases."]}}